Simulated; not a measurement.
{"formula": "Sr4Al6O12(SO4)", "space_group": "I-43m", "property": "band gap", "method": {"name": "HSE06, without phonons or spin–orbit coupling, but for the values that name the coupling", "program": "dft", "known_error": "In our tests on 19 crystals other than halides to which it gave over 6 eV, HSE06 missed the measured gap, mostly an edge of absorption, by 0.65 eV on average, and was usually too narrow."}, "notes": ["Coordinates of k are in the reciprocal axes of the conventional cell.", "The remaining notes are on the crystal's structure and ground state.", "A real form can lie above another if it is made at high pressure or temperature. DFT can also misrank two forms, as r²SCAN puts rutile above anatase, and hcp Co above bcc."], "caution": "The crystal's structure or ground state is in some doubt; see the notes after the results.", "structure": {"cell": {"a": 9.331}, "sites": [["Sr", "8c", 0.1966, 0.1966, 0.1966], ["Al", "12d", 0.25, 0.5, 0], ["S", "2a", 0, 0, 0], ["O", "8c", 0.4081, 0.4081, 0.4081], ["O", "24g", 0.153, 0.153, 0.454]], "relaxed_in": "r²SCAN", "starting_structure": "a calculated one from the Open Quantum Materials Database"}, "values": {"band_gap_eV": 6.13, "gap_type": "direct", "valence_top_at": "Γ", "conduction_bottom_at": "Γ", "least_direct_gap_eV": 6.13, "band_gap_with_spin_orbit_eV": 6.13}, "ground_state": {"method": "r²SCAN", "program": "dft", "energy_above_hull_meV_per_atom": 23, "band_gap_eV": 5.06, "magnetic_order": "none"}, "notes_on_the_results": {"notes": ["The valence bands are as high at a point near k = (0.4, 0, 0), to within 0.01 eV.", "Spin–orbit coupling doesn't change the gap in r²SCAN on this structure, and so is taken not to change HSE06's.", "The remaining notes are on the crystal's structure and ground state.", "The crystal lies 23 meV per atom above another structure of this formula, in space group Aem2."]}, "run_times": {"this_property": ["HSE06 single point with band energies (27 atoms, 3×3×3 k-mesh, bands at 4 k-points): 59 s on 16 vCPUs (AMD EPYC).", "r²SCAN+SOC single point with band energies (27 atoms, 3×3×3 k-mesh, with a search for the band edges over many further k-points): 65 s on 16 vCPUs (AMD EPYC).", "Together these used 33 vCPU-minutes.", "Of these, the runs added for a study of the band edges with spin–orbit coupling (methods run: r²SCAN+SOC) used 17 vCPU-minutes.", "A calculation may also rest on runs that weren't added for it."]}}